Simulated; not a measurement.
{"formula": "YNiSi3", "space_group": "Cmmm", "property": "relaxed structure and ground state", "method": {"name": "r²SCAN", "program": "VASP 6.6.1", "in_general": "The crystal is relaxed with density functional theory in VASP, a plane-wave PAW code, using r²SCAN, a meta-GGA functional, with spin. DFT starts from a learned potential's guess (PET-MAD or PET-OMat) where that lies near the starting structure, and from the starting structure too where the guess goes far. A few collinear magnetic orders are tried wherever a moment survives, and the relaxation keeps the starting symmetry unless such an order lowers it. All this is at 0 K, for perfectly ordered crystals, without zero-point energy, spin–orbit coupling, a Hubbard U or long-range dispersion forces. VASP gives the energies, forces and stresses, and our own optimiser moves the atoms and the cell, with the stress corrected for the finite cutoff."}, "structure": {"cell": {"a": 3.924, "b": 20.924, "c": 3.956}, "sites": [["Y", "4i", 0, 0.1689, 0], ["Ni", "4j", 0, 0.3903, 0.5], ["Si", "4i", 0, 0.4438, 0], ["Si", "4j", 0, 0.0562, 0.5], ["Si", "4j", 0, 0.2823, 0.5]], "relaxed_in": "r²SCAN", "starting_structure": "a calculated one from the Materials Project", "before_relaxation": {"space_group": "Cmmm", "cell": {"a": 3.916, "b": 20.938, "c": 3.96}, "sites": [["Y", "4i", 0, 0.1688, 0], ["Ni", "4j", 0, 0.3902, 0.5], ["Si", "4i", 0, 0.4438, 0], ["Si", "4j", 0, 0.0562, 0.5], ["Si", "4j", 0, 0.2825, 0.5]]}}, "values": {"volume_Å3_per_atom": 16.24, "density_g_per_cm3": 4.74, "formation_energy_eV_per_atom": -0.707, "cohesive_energy_eV_per_atom": 5.26, "band_gap_eV": 0.0, "magnetic_order": "none"}, "notes_on_the_results": {"notes": ["Relaxed YNiSi₃: space group Cmmm, 10 atoms in the primitive cell, 16.24 Å³ per atom, 4.74 g/cm³", "Neighbours: Y has 10 Si at 2.97 to 3.09 Å and 4 Ni at 3.05 Å. Ni has 5 Si (3 at 2.26 and 2 at 2.27 Å) and 4 Y at 3.05 Å. Si1 has 2 Ni at 2.27 Å, 1 Si at 2.35 Å and 2 Y at 3.07 Å [4 more Si at 2.79 Å]. Si2 has 2 Ni at 2.26 Å, 1 Si at 2.35 Å and 2 Y at 3.08 Å [4 more Si at 2.79 Å]. Si3 has 1 Ni at 2.26 Å, 2 Si at 2.38 Å and 6 Y (4 at 2.97 and 2 at 3.09 Å). The shortest Y–Y distance is 3.92 Å and Ni–Ni 3.92 Å.", "Formation energy: −0.707 eV per atom, from hcp Y (space group P6_3/mmc, ferromagnetic in r²SCAN, unlike the real metal; the moments lower it by about 40 meV per atom), ferromagnetic fcc Ni (space group Fm-3m) and Si (space group Fd-3m).", "Magnetism: no moments. No lower state came from starting with parallel spins.", "Band gap (r²SCAN): none, so it is a metal. The density of states at the Fermi level, averaged over about 0.1 eV, is 0.23 per eV per atom."]}, "run_times": {"this_calculation": ["VASP, r²SCAN single point, 5 runs (10 atoms): from 3.2 min (30 k-points, spin-polarised, light settings) to 25 min (160 k-points, spin-polarised, light settings) on 4 vCPUs (AMD EPYC), summing to 56 min.", "The learned potential PET-OMat, finite-difference Hessian to precondition DFT's relaxation, 2 runs (10 atoms): 9 to 10 s each on 4 vCPUs (AMD EPYC).", "VASP, r²SCAN relaxation, 2 runs (10 atoms): 4.0 min (280 k-points, 2 steps) and 5.1 min (160 k-points, 3 steps) on 16 vCPUs (Intel Xeon).", "VASP, r²SCAN single point with band energies (10 atoms, 280 k-points, bands at 150 k-points): 8.5 min on 16 vCPUs (AMD EPYC).", "Together these used 8.4 vCPU-hours."]}}